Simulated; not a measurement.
{"formula": "Mg2InMoO6", "space_group": "P1", "property": "band gap", "method": {"name": "HSE06, without phonons or spin–orbit coupling", "program": "dft", "known_error": "In our one test on a magnet of a 4d or 5d metal HSE06's gap was about 2 eV wider than the measured one, and in 44 magnetic insulators of 3d metals it missed by 0.7 eV on average."}, "notes": ["The least direct gap is taken within one spin.", "HSE06's band edges were sought on its k-mesh, at points where the ground state's bands lie at or near their edges, and where its own levels pointed to a narrower gap. So a place that symmetry doesn't fix is usually taken from those bands, and is only rough.", "HSE06 with spin–orbit coupling isn't set up here for magnets.", "Spin–orbit coupling, which is left out, may change this gap.", "An atomic sphere holds only a third to three quarters of a 4d or 5d ion's spin.", "Coordinates of k are in the reciprocal axes of the conventional cell.", "The remaining notes are on the crystal's structure and ground state.", "The gap in r²SCAN+U may be too narrow, but a U on Mo or W can also open a gap in a crystal that is really a metal.", "r²SCAN+U can choose the wrong magnetic order, or give one to a crystal that really has none.", "A U can give moments to a compound with one d electron that really has none, as it does the metal SrVO₃, and VO₂, whose ions really pair."], "caution": "Some of these results are doubtful; see the notes after them.", "structure": {"cell": {"a": 5.193, "b": 5.217, "c": 5.573, "alpha": 62.16, "beta": 62.44, "gamma": 61.05}, "sites": [["Mg", "1a", 0, 0, 0], ["Mg", "1a", 0.4959, 0.5137, 0.4991], ["In", "1a", 0.7908, 0.7902, 0.6421], ["Mo", "1a", 0.2921, 0.3075, 0.1163], ["O", "1a", 0.1065, 0.3854, 0.8291], ["O", "1a", 0.1885, 0.9239, 0.3112], ["O", "1a", 0.3777, 0.7005, 0.8191], ["O", "1a", 0.5509, 0.2212, 0.3038], ["O", "1a", 0.6816, 0.1151, 0.8225], ["O", "1a", 0.905, 0.5872, 0.3026]], "relaxed_in": "r²SCAN+U (U = 2.7 eV on Mo)", "starting_structure": "a calculated one from the Alexandria database"}, "values": {"band_gap_eV": 1.65, "gap_type": "indirect", "valence_top_at": "near k = (0.17, 0.29, 0.54)", "conduction_bottom_at": "zone-boundary point k = (0.5, 0, 0.5)", "least_direct_gap_eV": 1.75, "least_direct_gap_at": "zone-boundary point k = (0.5, 0, 0.5)", "band_gap_with_spin_orbit_eV": null, "sizes_of_the_largest_moments_within_atomic_spheres_μB": {"Mo": 0.49}}, "ground_state": {"method": "r²SCAN+U", "program": "dft", "energy_above_hull_meV_per_atom": 52, "band_gap_eV": 1.28, "magnetic_order": "ferromagnetic"}, "notes_on_the_results": {"notes": ["Both edges belong to the majority spin.", "HSE06 can hold up moments and open a false gap in a compound of a 4d or 5d metal that is really a metal, as many ruthenates and molybdates are."]}, "run_times": {"this_property": ["HSE06 single point with band energies, 2 runs (10 atoms, 4×4×4 k-mesh, bands at 4 k-points, spin-polarised): 33 to 36 s each on 16 vCPUs (AMD EPYC).", "PBEsol+U single point, 2 runs (10 atoms, 3×3×3 k-mesh, spin-polarised): 7 to 9 s each on 4 vCPUs (AMD EPYC).", "PBEsol+U search for the lowest filling of the orbitals (10 atoms, 3×3×3 k-mesh, spin-polarised, light settings): 29 s on 4 vCPUs (AMD EPYC).", "Together these used 21 vCPU-minutes."]}}